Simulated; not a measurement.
{"formula": "Sc2Al3Si2", "space_group": "C2/m", "property": "plasma frequency and Fermi velocity", "method": {"name": "r²SCAN", "program": "The DFT code and BoltzTraP2 26.3.1", "known_error": "In our tests on 28 metals, its plasma frequencies missed the measured ones by 13% in the median and were mostly too high, most of all in the magnets Fe and FeSn, at 1.7 and 2.6 times the measured."}, "notes": ["BoltzTraP2 interpolated the bands from 1214 irreducible k-points. The sums over the Fermi surface are at 300 K, without spin–orbit coupling. The plasma frequency is Drude's, unscreened. All electrons are taken to have one mean free path λ, which isn't calculated. Correlations that make electrons heavier are left out."], "structure": {"cell": {"a": 9.634, "b": 3.908, "c": 6.367, "beta": 99.04}, "sites": [["Sc", "4i", 0.3838, 0, 0.6795], ["Al", "2a", 0, 0, 0], ["Al", "4i", 0.3046, 0, 0.1353], ["Si", "4i", 0.097, 0, 0.6348]], "relaxed_in": "r²SCAN", "starting_structure": "a calculated one from the Alexandria database"}, "values": {"plasma_frequency_eV": 4.42, "rms_fermi_velocity_1e5_m_per_s": 6.66, "resistivity_times_mean_free_path_1e-16_ohm_m2": 17.6, "lowest_plasma_frequency_eV": 4.09, "highest_plasma_frequency_eV": 4.73, "resistivity_times_mean_free_path_along_best_axis_1e-16_ohm_m2": 16.2, "resistivity_times_mean_free_path_along_worst_axis_1e-16_ohm_m2": 19.2}, "ground_state": {"method": "r²SCAN", "program": "dft", "energy_above_hull_meV_per_atom": 0, "magnetic_order": "none"}, "notes_on_the_results": {"notes": ["The plasma frequency is 4.73 eV at 2° from [101], 4.40 along b and 4.09 at 21° from [10−1], with a root mean square of 4.42. On their own k-mesh, these sums have 0.28 states per eV and atom at the Fermi level.", "The resistivity times λ is 16.2 × 10⁻¹⁶ Ω m² at 6° from [101], 17.6 along b and 19.2 at 17° from [10−1], with a harmonic mean of 17.6."]}, "run_times": {"this_property": ["r²SCAN single point with band energies, 5 runs (7 atoms, 400 k-points): from 9 s (bands at 518 k-points) to 14 s (bands at 1,214 k-points) on 16 vCPUs (AMD EPYC), summing to 57 s.", "BoltzTraP2, band interpolation and Boltzmann transport, 3 runs (7 atoms, 4 bands): from 7 s (518 irreducible k-points) to 13 s (1,214 irreducible k-points) on 4 vCPUs (AMD EPYC), summing to 28 s.", "Together these used 17 vCPU-minutes."]}}